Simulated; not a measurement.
{"formula": "La3YO6", "space_group": "Ia-3", "property": "point defect", "of": {"defect": "F on O's site"}, "method": {"name": "HSE06 supercell at one k-point, with the atoms relaxed from where r²SCAN left them after a search in PBEsol, and corrected for its size, with r²SCAN's changes of energy in a larger supercell of 160 atoms", "program": "VASP 6.6.1, with our DFT code for the band gap and the permittivities, and pydefect 0.10.1 for the correction", "known_error": "Twenty donors' levels were 0.13 eV from measured ones on average, but the eight deeper than 0.1 eV were 0.3 off and the worst 1.2; those tests had no larger supercell and no relaxation in the hybrid."}, "notes": ["Each charge's spin was chosen at a k-point that splits degenerate levels, and in PBEsol unless another came close there, so a higher one may be the true one. Only the nearest neighbours are listed, so longer bonds may be left out.", "The remaining notes are on the crystal's structure and ground state.", "The gap in r²SCAN is typically 20 to 30% too narrow, by our tests."], "caution": "Some of these results are doubtful; see the notes after them.", "values": {"host_band_gap_eV": 4.53, "stable_charges": [1, 0], "further_charges_may_be_stable": true, "transition_levels": [{"charges": "+1/0", "above_valence_band_eV": null, "below_conduction_band_eV": null}]}, "structure": {"cell": {"a": 11.192}, "sites": [["La", "24d", 0.2815, 0, 0.25], ["Y", "8a", 0, 0, 0], ["O", "48e", 0.0954, 0.1343, 0.6266]], "relaxed_in": "r²SCAN", "starting_structure": "an ordered model of a disordered alloy, made by putting other elements into a structure from the Materials Project or the Crystallography Open Database and relaxing it with the learned potential PET-OMat"}, "ground_state": {"method": "r²SCAN", "program": "our DFT code", "energy_above_hull_meV_per_atom": 23, "magnetic_order": "none"}, "notes_on_the_results": {"notes": ["Charges from +1 to −1 were calculated, in a supercell of 80 atoms whose images lie 11.2 Å apart. There, at one mean-value k-point, away from Γ, VASP relaxed 15 defect structures with PBEsol, and then, with r²SCAN, the best at each charge that the defect held. A relaxation stops, often at its first step in the second functional, once it is predicted to gain under 4 meV more in the first or 8 meV in the second, and that gain is counted. One that runs out of steps may have up to 50 meV left. The size correction (after Kumagai and Oba) uses a static permittivity of 16.4.", "VASP then relaxed the perfect cell and three of the defect's structures in HSE06, on the same lattice. The perfect cell's atoms moved by up to 0.01 Å, which gained 0.02 eV, and the defect's structures were given the same moves beforehand. The valence-band top is the perfect cell's highest level, moved by r²SCAN's step from its k-point to the true top. The gap of 4.53 eV is HSE06's by our DFT code on r²SCAN's structure, plus the 0.01 eV by which relaxing widened it at the cell's k-point.", "A carrier that is widely spread in r²SCAN isn't shown to be localised in the hybrid. In so small a cell its exchange with itself and the size correction then make its level too deep, so that isn't settled.", "A charge of −1 isn't counted, since its last carriers may belong to the host, and stay near the defect only in so small a cell. But it may be a real state of the defect.", "With r²SCAN, VASP also relaxed the states that are stable or nearly so in a larger supercell, of 160 atoms whose images lie 15.8 Å apart, and corrected them likewise. That changed their energies by 0.00 eV at +1. HSE06 wasn't run in that cell, and its energies at those charges are given the same changes.", "As the Fermi level rises through the gap, the defect's charge seems to go from +1 to 0, then −1. (+1/0) isn't settled, and came out 4.24 eV above the valence-band top and 0.29 eV below the conduction-band bottom. (0/−1) isn't settled, and came out 4.48 eV above the valence-band top and 0.05 eV below the conduction-band bottom.", "Counting from the valence-band top, the study from r²SCAN's energies, in HSE06's gap of 4.52 eV on r²SCAN's structure, has (+1/0) not settled.", "At a charge of +1, it has 1 Y at 2.44 Å, 3 La at 2.53 to 2.61 Å and 2 O at 2.91 to 2.95 Å, where O had 1 Y at 2.32 Å, 3 La at 2.42 to 2.45 Å and 2 O at 2.96 Å. At a charge of 0, with one unpaired electron and 54% of the atoms' spin on three La, it has 1 Y at 2.42 Å, 3 La at 2.52 to 2.69 Å and 1 O at 2.88 Å, where O had 1 Y at 2.32 Å, 3 La at 2.42 to 2.45 Å and 1 O at 2.96 Å. At a charge of −1, with two unpaired electrons and 50% of the atoms' spin on six La, it has 1 Y at 2.30 Å and 3 La at 2.50 to 2.78 Å, where O had 1 Y at 2.32 Å and 3 La at 2.42 to 2.45 Å, and lies 0.3 Å off the site.", "The defect's own relaxation in HSE06 gained 0.01 eV at +1, 0.02 eV at 0 and 0.02 eV at −1. At a charge of 0 the hybrid started from a structure that may spread the electron too far in so polar a crystal, so its level may be deeper.", "The following capture's numbers are only for information, and aren't settled, since its level isn't. At a charge of 0 the defect can capture a hole from the valence-band top, which frees 4.24 eV. The atoms then move, by 2.6 amu^½ Å in mass-weighted distance, and give 0.85 eV to phonons, so the emission peaks at 3.39 eV. Of that relaxation, 0.23 eV is the correction for the cell's size, mostly for the ions' polarisation beyond it. The motion and its forces are only those within the cell. By the forces that set off that motion, the phonons' mean energy is 48 meV, and so the Huang–Rhys factor is 18. That makes the band 0.48 eV wide at half its height in the cold, and 0.56 eV at 300 K. The two states' parabolas cross 3.4 eV up, which is the classical barrier to capture without light. Any error in HSE06's gap passes into these energies.", "Much of the conduction-band bottom lies on La, whose 4f levels r²SCAN misplaces, so the defect's levels are less sure than usual. At a charge of −1 the extra electrons spread widely from each of the search's usual starting structures that settled in PBEsol, whose conduction band lies too low. So four distorted starting structures were relaxed again at a k-point where that band lies 0.46 eV higher. The lowest structure that kept those electrons localised gave no such state back at the usual k-point, with its atoms held. A DX centre isn't ruled out.", "HSE06 often makes so wide a gap too narrow, by a few tenths of an eV or, in the widest, by over 2 eV, so levels may lie further from one edge or both than is given, and one just inside the true gap may be missed.", "The remaining notes are on the crystal's structure and ground state.", "Another structure of this formula, one built by analogy in space group R-3, lies 20 meV per atom below the crystal."]}, "run_times": {"this_property": ["Our DFT code, r²SCAN single point (40 atoms, 3×3×3 k-mesh): 16 s on 4 vCPUs (AMD EPYC).", "Our DFT code, HSE06 single point with band energies (40 atoms, 2×2×2 k-mesh, bands at 1 k-point): 2.9 min on 16 vCPUs (AMD EPYC).", "Our DFT code, r²SCAN single point with band energies (40 atoms, 3×3×3 k-mesh, bands at 4 k-points): 8 s on 16 vCPUs (AMD EPYC).", "Our DFT code, r²SCAN DFPT Γ-point phonons, permittivity and Born charges with their ground state (40 atoms, 3×3×3 k-mesh, further k-points of its own for the field's response): 2.1 min on 16 vCPUs (AMD EPYC).", "pydefect, finite-size charge corrections, 28 runs: 2 to 4 s each on 4 vCPUs, summing to 77 s.", "Its runs, timed or not, include those on the perfect crystal, and the semilocal search for the defect's structures."]}}